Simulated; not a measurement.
{"formula": "Mg5Ni", "space_group": "C2/m", "property": "optical response and colour of a metal", "method": {"name": "r²SCAN", "program": "dft", "known_error": "In our tests on 21 metals, its reflectance near 633 nm missed the measured one by 4 percentage points in the median, but by 19 to 28 in copper, TiN and AuAl₂, and in an earlier test by 38 in VN."}, "notes": ["The spectrum is that of independent particles, without local fields or spin–orbit coupling. The free electrons' damping isn't calculated, but taken as 0.1 eV. The transitions between bands are smeared by 0.1 eV, and their lifetimes, which would smooth peaks and dips, are left out.", "A reflectance is a flat surface's at normal incidence, and the colour is that of its mirror reflection in daylight. They and ε are means over polarisations. The film is free-standing and has that mean ε, and the sunlight is AM1.5G. The sphere is far smaller than the wavelength, and a value for a range is a mean over photon energy.", "The lowest plasmon is taken as the first energy at which ε₁ rises through zero with an ε₂ under 2, or under 5 if that zero is sharp. The strongest peak of energy loss can lie far higher. Over 8 eV ε₁ often grazes zero, so the plasmon can be many eV wide, and another zero could have counted. Its energy hasn't been tested against measurement."], "structure": {"cell": {"a": 10.591, "b": 3.218, "c": 7.225, "beta": 110.32}, "sites": [["Mg", "2a", 0, 0, 0], ["Mg", "4i", 0.3361, 0, 0.2067], ["Mg", "4i", 0.3606, 0, 0.6378], ["Ni", "2c", 0, 0, 0.5]], "relaxed_in": "r²SCAN", "starting_structure": "a calculated one from the Alexandria database"}, "values": {"unscreened_plasma_energy_of_free_electrons_eV": 5.45, "least_unscreened_plasma_energy_over_polarisations_eV": 5.28, "polarisation_of_plasmon_and_onset": "none, as they are those of the mean ε", "lowest_plasmon_eV": 11.52, "interband_onset_eV": null, "reflectance_percent": {"450 nm": 78, "550 nm": 77, "633 nm": 74, "650 nm": 73}, "permittivity_at_633_nm": {"ε1": -19, "ε2": 29}, "interband_ε2": {"0.5 eV": 66, "0.75 eV": 45, "1 eV": 46, "1.25 eV": 45, "1.5 eV": 36, "2 eV": 28, "3 eV": 7.4, "5 eV": 1.7}, "plasmonic_quality_−ε1/ε2_at_633_nm": 0.66, "colour_CIELAB": {"L*": 90, "a*": -2, "b*": -1, "C*": 2}, "sunlight_absorbed_by_an_opaque_piece_percent": 25, "daylight_through_a_10_nm_film_percent": 16, "width_of_hyperbolic_range_eV": 0.0, "absorption_of_a_small_sphere_in_water_um2_per_um3": {"400 to 700 nm": 9.4, "700 to 1350 nm": 3.2}, "mean_interband_ε2_from_800_to_2500_nm": 45}, "ground_state": {"method": "r²SCAN", "program": "dft", "energy_above_hull_meV_per_atom": 40, "magnetic_order": "none"}, "notes_on_the_results": {"notes": ["The free electrons' plasma energy is 5.45 eV (5.8 nearly perpendicular to the ab plane, 5.3 along b and 5.3 at 9° from a). With the transitions between bands, the lowest plasmon lies at 11.52 eV, where the mean ε₁ rises through zero and ε₂, with the free electrons' part, is 0.27.", "The mean ε₂ of the transitions between bands is already over 1 at 0.3 eV, the lowest energy that is looked at, so no onset is given. A clear window, in which it stays under 1 just above the plasmon, is looked for only where the plasmon lies under 5 eV.", "At 633 nm, depending on the polarisation, the reflectance runs from 70 to 78%, a contrast of 8 points.", "The absorption of a small sphere of it in water has no strong, clear peak between 0.5 and 5 eV, but rises to 271 μm² per μm³ by 5 eV. The sphere's plasmon needs ε₁ near −3.5 and a small ε₂."]}, "run_times": {"this_property": ["r²SCAN single point with independent-particle optics (6 atoms, 600 k-points, 74 bands, k·p interpolation between the k-points): 85 s on 4 vCPUs (AMD EPYC)."]}}